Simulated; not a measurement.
{"formula": "DyWO4Cl", "space_group": "C2/m", "property": "band gap", "method": {"name": "HSE06, without phonons or spin–orbit coupling, but for the values that name the coupling", "program": "our DFT code"}, "notes": ["HSE06's band edges were sought on its k-mesh, at points where the ground state's bands lie at or near their edges, and where its own levels pointed to a narrower gap. So a place that symmetry doesn't fix is usually taken from those bands, and is only rough.", "Real 4f levels can lie within the gap, and absorb light below it.", "Coordinates of k are in the reciprocal axes of the conventional cell.", "The remaining notes are on the crystal's structure and ground state.", "Dy is calculated as trivalent, with its 4f electrons held in the core, so their moment and levels are left out. Its PAW file is pslibrary's, regenerated with an added f projector that was set by agreement with VASP.", "The ground state's values with spin–orbit coupling are our DFT code's without it, plus the changes that VASP finds in r²SCAN, since our DFT code can't add it with our PAW files that hold 4f electrons in the core."], "values": {"band_gap_eV": 4.48, "gap_type": "indirect", "valence_top_at": "Γ", "conduction_bottom_at": "zone-boundary point k = (0, 0, 0.5)", "least_direct_gap_eV": 4.86, "least_direct_gap_at": "near k = (0.03, 0, 0.11)", "band_gap_with_spin_orbit_eV": 4.44, "least_direct_gap_with_spin_orbit_eV": 4.81}, "structure": {"cell": {"a": 10.259, "b": 7.243, "c": 6.844, "beta": 107.53}, "sites": [["Dy", "4i", 0.2231, 0, 0.1132], ["W", "4i", 0.3631, 0, 0.733], ["O", "4i", 0.2968, 0, 0.4648], ["O", "4i", 0.4564, 0, 0.1948], ["O", "8j", 0.2005, 0.3095, 0.1552], ["Cl", "4i", 0.0095, 0, 0.7644]], "relaxed_in": "r²SCAN", "starting_structure": "a calculated one from the Materials Project"}, "ground_state": {"method": "r²SCAN", "program": "our DFT code", "energy_above_hull_meV_per_atom": 0, "band_gap_eV": 3.6, "band_gap_with_spin_orbit_eV": 3.56, "magnetic_order_without_4f_moments": "none"}, "notes_on_the_results": {"notes": ["The gap with spin–orbit coupling is HSE06's, less the 0.04 eV that the coupling takes from the gap in VASP's r²SCAN on this structure. That is only an estimate. The least direct gap with it is estimated in the same way. The coupling can't be added in our DFT code, since our PAW files with 4f electrons in the core are only scalar-relativistic."], "on_the_method": {"known_error": "In our tests on 35 oxides of early transition metals to which it gave over 4 eV, HSE06's gap was always wider than the measured one, mostly an edge of absorption, by 1.0 eV on average."}}, "run_times": {"this_property": ["Our DFT code, HSE06 single point with band energies (14 atoms, 3×3×3 k-mesh, bands at 7 k-points): 93 s on 16 vCPUs (AMD EPYC)."]}}